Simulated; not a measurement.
{"formula": "NiMn(PO4)2", "space_group": "R3", "property": "band gap and magnetic moments under pressure", "method": {"name": "r²SCAN+U (U = 2.4 eV on Ni and 1.7 eV on Mn), from cells of slightly less and more volume with the shape and atoms relaxed, at 0 K", "program": "dft", "known_error": "In our tests of r²SCAN on nine mostly stiff crystals without moments, the gap's dE/d ln V was on average 1.0 eV from the measured one and its dE/dP 7 meV per GPa, though a soft crystal's error per GPa can be many times that, and those tests say nothing of a magnet's slopes."}, "notes": ["The remaining notes are on the crystal's structure and ground state.", "In our tests on oxides, the gap in r²SCAN with a U missed measured ones by 0.5 eV on average, and was about as often too wide as too narrow.", "r²SCAN+U can choose the wrong magnetic order, or give one to a crystal that really has none."], "caution": "Some of these results are doubtful; see the notes after them.", "values": {"gap_slope_with_pressure_meV_per_GPa": null, "gap_slope_with_log_volume_eV": null, "least_direct_gap_slope_with_log_volume_eV": null, "log_moment_slope_with_log_volume": 0.32, "hydrostatic_bulk_modulus_GPa": 133}, "structure": {"cell": {"a": 8.396, "c": 20.152}, "sites": [["Ni", "3a", 0, 0, 0], ["Ni", "3a", 0, 0, 0.1373], ["Ni", "3a", 0, 0, 0.5003], ["Mn", "3a", 0, 0, 0.3574], ["Mn", "3a", 0, 0, 0.6407], ["Mn", "3a", 0, 0, 0.858], ["P", "9b", -0.0032, 0.7103, 0.7477], ["P", "9b", 0.0422, 0.374, 0.9142], ["O", "9b", 0.0122, 0.2102, 0.1842], ["O", "9b", 0.027, 0.1812, 0.9226], ["O", "9b", 0.0186, 0.8401, 0.4228], ["O", "9b", 0.1467, 0.4728, 0.9774], ["O", "9b", 0.1427, 0.6701, 0.479], ["O", "9b", 0.1687, 0.7035, 0.3543], ["O", "9b", 0.1692, 0.6999, 0.7355], ["O", "9b", 0.161, 0.4958, 0.2451]], "relaxed_in": "r²SCAN+U (U = 2.4 eV on Ni and 1.7 eV on Mn)", "starting_structure": "a calculated one from the Materials Project"}, "ground_state": {"method": "r²SCAN+U", "program": "dft", "energy_above_hull_meV_per_atom": 44, "band_gap_eV": 1.25, "magnetic_order": "ferrimagnetic", "kind_of_order_is_decided_in_this_method": false}, "notes_on_the_results": {"notes": ["With 2% less and more volume (steps of 0.02 in ln V), and the shape and atoms relaxed, in the same magnetic order, the pressure changes by +2.61 and −2.69 GPa, which is a bulk modulus of 133 GPa. Each 1% of volume changes a by 0.33% and c by 0.34%.", "The r²SCAN+U gap changes by +135 meV when squeezed and by −105 meV when stretched. Those make no single slope. The squeezed side alone gives a dE/d ln V of −6.74 eV and the stretched side −5.25, and neither counts as a result.", "The least direct gap changes by +88 meV when squeezed and by −77 meV when stretched. Those make no single slope. The squeezed side alone gives a dE/d ln V of −4.40 eV and the stretched side −3.87, and neither counts as a result.", "The integral of the spin density's size, which is 0.44 μB per atom, changes by −0.57% when squeezed and by +0.71% when stretched, so d ln m/d ln V is 0.32. The net moment doesn't change.", "The remaining notes are on the crystal's structure and ground state.", "The magnetic order is undecided, since the lowest states are too close to rank with confidence.", "The gap depends on the order: in r²SCAN+U and on the same k-points, another state, with opposed spins and no net moment, has a gap that is 0.13 eV narrower."]}, "run_times": {"this_property": ["r²SCAN+U relaxation in a fixed cell, 7 runs (36 atoms, 98 k-points, spin-polarised): from 87 s (4 steps) to 2.9 min (6 steps) on 16 vCPUs (AMD EPYC), summing to 14 min.", "r²SCAN+U single point with band energies, 3 runs (36 atoms, 98 k-points, spin-polarised): from 34 s (bands at 17 k-points) to 51 s (bands at 18 k-points) on 16 vCPUs (AMD EPYC), summing to 2.3 min.", "Together these used 4.4 vCPU-hours."]}}